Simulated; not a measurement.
{"formula": "CdF2", "space_group": "Fm-3m", "property": "the electronic and static permittivities, Born charges and optical vibrations at Γ", "method": {"name": "the dielectric response, starting from the crystal as relaxed in HSE06+D3", "program": "our DFT code", "run_in": "HSE06+D3", "as_run": ["Our DFT code calculated the response to a field and the vibrations at Γ by perturbation theory in HSE06+D3, for the relaxed crystal."], "by_quantity": ["birefringence: HSE06+D3, of the electrons alone, at long wavelengths; in size", "refractive index: HSE06+D3, of the electrons alone, at long wavelengths"], "in_general": "Perturbation theory gives the electronic permittivity and, except in most magnets, the Born charges. Where it can't take the ground state's functional, another stands in. Harmonic vibrations give the ions' part. Against measurements, r²SCAN's electronic permittivity was typically 5% off (HSE06's 2%), at worst 31% high or 66% low, and the top frequency 3%. Across 120 crystals, r²SCAN's static permittivity was typically 4% off below 20, and 21% above. Our DFT code gives the electrons' response and force constants. A repeat uses VASP. Our own scripts take slopes where runs give only forces or Berry phases, impose symmetry and sum rules, find the modes, and apply Gonze and Lee's formulas."}, "notes": ["Our DFT code calculated the response to a field and the vibrations at Γ by perturbation theory in HSE06+D3, for the relaxed crystal."], "values": {"electronic_permittivity": 2.51, "static_permittivity": 8.2, "refractive_index": 1.586, "birefringence": 0, "lowest_optical_vibration_at_Γ_in_cm⁻¹": 217, "highest_vibration_at_Γ_without_the_longitudinal_shift_in_cm⁻¹": 312, "highest_vibration_at_Γ_with_the_longitudinal_shift_in_cm⁻¹": 393}, "structure": {"cell": {"a": 5.378}, "sites": [["Cd", "4a", 0, 0, 0], ["F", "8c", 0.25, 0.25, 0.25]], "relaxed_in": "HSE06+D3", "starting_structure": "a measured one from the Crystallography Open Database"}, "notes_on_the_results": {"notes": ["Electronic permittivity ε∞, with the ions held: 2.51. Well below the gap and above the vibrations, the mean gives a refractive index of 1.586.", "Born charges in e, as means over directions: Cd +2.46, F −1.23.", "Static permittivity, with the ions free and the cell held: 8.22. The ions' part comes from the vibration at 217 cm⁻¹, whose kinetic energy is 75% F and 25% Cd.", "Optical vibrations at Γ, without the longitudinal shift, in cm⁻¹: 217* (×3), 312 (×3). Those marked * are infrared-active. The lowest one's kinetic energy is 75% F and 25% Cd, and the highest one's 100% F. With the field that a long polar wave brings, the highest frequency in any direction is 393 cm⁻¹, and that vibration's kinetic energy is 75% F and 25% Cd."]}, "run_times": {"this_calculation": ["Our DFT code, HSE06+D3 DFPT Γ-point phonons with their ground state (3 atoms, 6×6×6 k-mesh): 2.1 min on 16 vCPUs (Intel Xeon).", "Our DFT code, HSE06 single point (3 atoms, 4×4×4 k-mesh): 6 s on 16 vCPUs (Intel Xeon).", "Our DFT code, HSE06 DFPT permittivity and Born charges with their ground state (3 atoms, 4×4×4 k-mesh, 4×4×4 k-mesh for the field's response in a reduced basis, 4×4×4 k-mesh for the exact exchange in that response): 29 s on 16 vCPUs (Intel Xeon).", "Together these used 43 vCPU-minutes."]}}